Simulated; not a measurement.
{"formula": "Rb2CaCuF6", "space_group": "P4/mmm", "property": "refractive index and optical absorption", "method": {"name": "r²SCAN by independent particles, moved to HSE06's gap, without excitons, local fields, phonons or spin–orbit coupling", "program": "dft", "known_error": "We have no test on magnets, and in our tests on 54 other crystals with direct gaps over 1.2 eV, it missed the refractive index measured below the gap by 3% on average."}, "notes": ["The onsets share the error of HSE06's gap. In our tests on 44 magnetic insulators of 3d metals, HSE06 missed the measured gap, mostly an edge of absorption, by 0.7 eV on average, and was usually too wide.", "The remaining notes are on the crystal's structure and ground state.", "r²SCAN can choose the wrong magnetic order, or give one to a crystal that really has none."], "caution": "Some of these results are doubtful; see the notes after them.", "structure": {"cell": {"a": 5.893, "c": 4.477}, "sites": [["Rb", "2e", 0, 0.5, 0.5], ["Ca", "1a", 0, 0, 0], ["Cu", "1c", 0.5, 0.5, 0], ["F", "1b", 0, 0, 0.5], ["F", "1d", 0.5, 0.5, 0.5], ["F", "4j", 0.2664, 0.2664, 0]], "relaxed_in": "r²SCAN", "starting_structure": "a calculated one, made by putting other elements into a structure from the Materials Project or the Crystallography Open Database and relaxing it with the learned potential PET-OMat"}, "values": {"refractive_index_at_long_wavelengths": 1.45, "electronic_permittivity": 2.1, "refractive_index_at_589_nm": 1.46, "refractive_index_at_589_nm_by_polarisation": {"across c": 1.46, "along c": 1.44}, "birefringence_at_long_wavelengths": 0.021, "birefringence_at_589_nm": 0.023, "abbe_number": 100, "onset_of_direct_absorption_at_1_per_μm_eV": 4.19, "onset_above_band_gap_eV": 0.03, "onset_of_direct_absorption_at_10_per_μm_eV": 6.19, "direct_absorption_at_589_nm_per_μm": 0, "efficiency_of_an_ideal_solar_cell_0.5_μm_thick_by_direct_absorption_percent": 0.0}, "ground_state": {"method": "r²SCAN", "program": "dft", "energy_above_hull_meV_per_atom": 29, "magnetic_order": "antiferromagnetic", "kind_of_order_is_decided_in_this_method": false}, "notes_on_the_results": {"notes": ["Every transition is moved up by 3.29 eV, which makes the least direct gap 4.17 eV, as in HSE06. That is also its band gap, to within 0.02 eV.", "The transition across r²SCAN's least direct gap is forbidden or nearly so: its Kane energy 2|p|²/m is under 0.01 eV. No transition at that point up to 3.0 eV higher has a mean Kane energy of 1 eV.", "Some polarisation reaches 1 per μm at 4.18 eV, but from 4.29 to 6.14 eV none does, and only at 8.89 eV do they all. By axis, it is first reached at 4.18 eV across c and 8.89 eV along c. In between, the strongest absorption falls back to 0.00 per μm, at 4.62 eV.", "Up to 11 eV, the mean ε₂, smoothed by 0.1 eV, has peaks of 0.16 at 6.2 eV, 0.41 at 8.1 eV and 1.8 at 9.3 eV.", "The shift exceeds the gap that it corrects, so the strength of the absorption near the edge is uncertain. Where that absorption is strong, the index is uncertain too, even at long wavelengths. In a magnet one shift for all transitions is crude, and those within an ion's own shell, which colour many such crystals, are missing.", "A weaker band lies below the main absorption, and the onset at 1 per μm may be either's.", "The remaining notes are on the crystal's structure and ground state.", "The magnetic order is undecided, since the lowest states are too close to rank with confidence.", "The gap depends on the order: in r²SCAN and on the same k-points, another state, with a net moment of 1.0 μB per formula unit, has a gap that is 0.36 eV narrower.", "Without a U, the gap in r²SCAN of a compound with moments on an open d shell can be several times too narrow."]}, "run_times": {"this_property": ["HSE06 single point with band energies (20 atoms, 36 k-points, bands at 5 k-points, spin-polarised): 1.9 min on 16 vCPUs (Intel Xeon).", "r²SCAN single point with independent-particle optics (20 atoms, 192 k-points, 48-point k-mesh for the optics, 164 bands, k·p interpolation between the k-points, spin-polarised): 84 s on 16 vCPUs (Intel Xeon).", "r²SCAN single point with independent-particle optics (20 atoms, 192 k-points, 1 k-point for the optics, 37 empty bands, spin-polarised): 83 s on 16 vCPUs (Intel Xeon).", "Together these used 74 vCPU-minutes."]}}